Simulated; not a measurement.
{"formula": "Y2Ti2O7", "space_group": "Fd-3m", "property": "the elastic constants, and the bulk, shear and Young's moduli, in a hybrid", "method": {"name": "small strains in a hybrid, starting from the crystal as relaxed in B3LYP", "program": "dft", "run_in": "B3LYP", "as_run": ["The DFT code strained the relaxed crystal in B3LYP. Its stresses are corrected for a coarse k-mesh by runs of r²SCAN."], "in_general": "The crystal is strained slightly along each independent direction, in the hybrid that relaxed it and its own magnetic order. Each cell's atoms are relaxed on a coarse k-mesh, and r²SCAN's change of stress on a fine one corrects for that, except in a magnetic or correlated insulator, or where a strain nearly closes r²SCAN's gap. The moduli are Hill's means at 0 K. The DFT code relaxes the crystal and each strained cell's atoms, and gives the stresses. Our own scripts combine them and fit the constants."}, "notes": ["The DFT code strained the relaxed crystal in B3LYP. Its stresses are corrected for a coarse k-mesh by runs of r²SCAN."], "values": {"bulk_modulus_in_GPa": 197, "shear_modulus_in_GPa": 108, "Young's_modulus_in_GPa": 273}, "structure": {"origin_choice": 2, "cell": {"a": 10.149}, "sites": [["Y", "16c", 0, 0, 0], ["Ti", "16d", 0.5, 0.5, 0.5], ["O", "8a", 0.125, 0.125, 0.125], ["O", "48f", 0.4212, 0.125, 0.125]], "relaxed_in": "B3LYP", "starting_structure": "a measured one from the Crystallography Open Database"}, "notes_on_the_results": {"notes": ["Elastic constants in GPa (atoms relaxed under strains of about 1%): C₁₁ = 357, C₁₂ = 117, C₄₄ = 100.", "A polycrystal, by Hill's mean: bulk modulus 197 GPa, shear modulus 108 GPa, Young's modulus 273 GPa, Poisson's ratio 0.27.", "Held at the hybrid's lattice and not its own, and with its atoms relaxed, r²SCAN gives a bulk modulus of 190 GPa and a shear modulus of 106 GPa."]}, "run_times": {"this_calculation": ["r²SCAN relaxation in a fixed cell for the elastic constants (22 atoms, 4×4×4 k-mesh, 3 steps): 17 s on 4 vCPUs (AMD EPYC).", "r²SCAN relaxation in a fixed cell for the elastic constants, 2 runs (22 atoms, 4×4×4 k-mesh, 5 steps): 16 to 32 s each on 16 vCPUs (AMD EPYC).", "B3LYP relaxation in a fixed cell for the elastic constants, 2 runs (22 atoms, 16 k-points, 4 steps): 52 to 89 s each on 16 vCPUs (AMD EPYC).", "r²SCAN single point for the elastic constants, 4 runs (22 atoms): from 10 s (4×4×4 k-mesh) to 11 s (16 k-points) on 4 vCPUs, summing to 42 s.", "Together these used 54 vCPU-minutes."]}}